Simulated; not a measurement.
{"formula": "YAgHfS4", "space_group": "Imma", "property": "large polarons", "method": {"name": "r²SCAN, by Fröhlich's model and Feynman's solution of it, from the band masses, the Born charges and the vibrations at Γ", "program": "dft", "known_error": "In our tests on six simple semiconductors and halides, the electrons' coupling lay within 20% of the value that follows from measurements in five (listed by Devreese, arXiv:cond-mat/0004497) and was half of it in CuCl (whose measured phonon we took from memory), and holes, edges of d or f bands and compounds of Pb, Bi or Po weren't tested."}, "notes": ["Spin–orbit coupling is left out. Where an edge is made of the levels of Hf, other than s levels, it can change that carrier's mass severalfold, and the other values change with the mass.", "Masses are in electron masses, at the polar phonons' energy from each band edge, and α is the Fröhlich coupling. The model leaves out short-range forces, which can trap a carrier whatever its α.", "The remaining notes are on the crystal's structure and ground state.", "r²SCAN puts Cu's and Ag's filled d levels too high, so such a compound's gap is typically 0.6 to 1.1 eV too narrow, and can close."], "caution": "Some of these results are doubtful; see the notes after them.", "values": {"electron_frohlich_coupling": 1.14, "electron_polaron_binding_meV": 39, "electron_polaron_mass_m_e": 0.48, "hole_frohlich_coupling": 1.36, "hole_polaron_binding_meV": 47, "hole_polaron_mass_m_e": 0.68, "mean_longitudinal_polar_phonon_meV": 34}, "structure": {"cell": {"a": 7.56, "b": 7.89, "c": 11.002}, "sites": [["Ag", "4e", 0, 0.25, 0.6291], ["Y", "4a", 0, 0, 0], ["Hf", "4c", 0.25, 0.25, 0.25], ["S", "8h", 0, 0.0276, 0.249], ["S", "8i", 0.2439, 0.25, 0.0198]], "relaxed_in": "r²SCAN", "starting_structure": "a calculated one from the Alexandria database"}, "ground_state": {"method": "r²SCAN", "program": "dft", "energy_above_hull_meV_per_atom": 0, "magnetic_order": "none"}, "notes_on_the_results": {"notes": ["ε∞ is 6.88 and ε₀ is 18.3, and 1/ε∞ − 1/ε₀, as a mean over directions, is 0.0893. The longitudinal polar modes that screen most lie between 25 and 42 meV.", "Electrons, at Γ: the conductivity mass is 0.39, and α uses ⟨√m⟩² = 0.40. Summed over the polar modes, α is 1.14, and with a mean phonon of 34 meV the length √(ħ/2mω) is 16.8 Å. The polaron is bound by 39.2 meV, and its mass is 0.48.", "Holes, at Γ: the conductivity mass is 0.48, and α uses ⟨√m⟩² = 0.59. Summed over the polar modes, α is 1.36, and with a mean phonon of 34 meV the length √(ħ/2mω) is 13.7 Å. The polaron is bound by 47.3 meV, and its mass is 0.68. With the band's anisotropy, the coupling is taken to add to the polaron's mass as α = 1.86 would in a round band. By direction and band, the masses run from about 0.21 to 2.0 or more, so one mass stands for them only roughly.", "With so narrow a calculated gap, ε∞ and a light band's mass can be far off, and the polarons' values with them."]}, "run_times": {"this_property": ["r²SCAN DFPT Γ-point phonons, permittivity and Born charges with their ground state (14 atoms, 72 k-points, further k-points of its own for the field's response): 2.5 min on 16 vCPUs (AMD EPYC).", "r²SCAN single point with band energies (14 atoms, 3×3×3 k-mesh, bands at 56 k-points): 5 s on 16 vCPUs (AMD EPYC).", "Together these used 42 vCPU-minutes."]}}